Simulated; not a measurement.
{"property": "capture of carriers at a defect's level", "host": "hexagonal La₂O₃", "formula": "La2O3", "space_group": "P-3m1", "defect": "Hf on a site of La", "symbol": "Hf_La", "level": "(+1/0)", "series": ["Capture at the levels of Hf_La in hexagonal La₂O₃", "Capture at the (+1/0) level of Hf_La in hexagonal La₂O₃, alone and with a neighbouring defect", "Capture at the (+1/0) level of defects on a site of La in hexagonal La₂O₃", "Capture at the (+1/0) level of Hf on a cation's site, in several hosts"], "method": "Every value is calculated by DFT, and not measured, in our plane-wave PAW DFT code. Each is under its method's name: the screened hybrid HSE06; DD-r²SCAN, which is r²SCAN with a share of 1/ε∞ = 0.225 of unscreened exact exchange; the middle-range hybrid HISS; or plain r²SCAN, whose gap is too narrow. The cell has 120 sites, on r²SCAN's lattice, with one mean-value k-point and smooth cutoffs centred on 510 eV (HSE06 and HISS) and 540 eV (DD-r²SCAN and r²SCAN). Each charge's start came from a search of many sites, shapes and spins in r²SCAN and HSE06, on an earlier build. HSE06 relaxed those starts. To find two states that a downhill path joins, one charge's structure is then given the other charge and relaxed. Each method relaxed both states at those spins, and followed each along the line through the minima, with closed shells kept unpolarised. Lower electronic states were searched for at both minima's structures, and not at the other points. The points take a looser SCF tolerance than the default, which moved a test's energy by under 0.2 meV. Where the carrier leaves its orbital on the defect, the difference of the two curves is extended as a straight line. Levels have Kumagai and Oba's correction (Phys. Rev. B 89, 195205), and count from that method's own band edges. The ions beyond the cell are added, as a second vibration that a point charge displaces, to the relaxation energies, Huang–Rhys factors, light, barriers and cross-sections. Cross-sections follow Alkauskas, Yan and Van de Walle (Phys. Rev. B 90, 075202), on each method's anharmonic curves. All take HSE06's electron–phonon coupling with the bands within 26 meV of the edge, uncorrected for the cell's charge, and a point charge's Sommerfeld factor at HSE06's harmonic mean mass. That analysis is by our own code. There is no spin–orbit coupling, dispersion term, vibrational entropy or narrowing of the gap by vibrations.", "lab_check": {"result": "This kind missed most of the marks that were set before it was compared with measurements. Only its levels passed. The figures are HSE06's, mostly for Si, Ge and GaN, and no gate oxide or silicon nitride was checked.", "levels": "Passed in HSE06 and DD-r²SCAN, and missed in the other two. 55 of 57 were found, and missed by 0.13 eV on average (10% of the gap), and by up to 0.67. DD-r²SCAN's missed by 0.13, HISS's by 0.18 and r²SCAN's by 0.28. Differences within a host missed by 0.14 eV, which is 90% of their mean size, though those over 0.2 eV had the right sign in 93% of pairs. The only three in oxides (Ga₂O₃ and ZnO) were all about 0.4 eV too shallow (34 to 71% of their depth). HSE06's gaps of GaN and AlN are 8% too narrow, and the other hybrids' 5 to 16% too wide. Oxides' gaps may be further off.", "relaxation_energies": "Missed. 20 were too large by 0.17 eV on average (53% of the measured mean), as an offset and not a factor, and the other hybrids' were larger still. In GaN about 0.07 eV of that comes from how the measured ones are defined. Changes within a host were good to 28%, and those over 0.1 eV had the right sign in 96% of pairs. Ten phonon energies were 37% too low, largely as they leave out the ions beyond the cell.", "light": "Missed. All 16 energies were too low, by 0.45 eV on average (17%; DD-r²SCAN's missed by 12% and HISS's by 11%) and by up to 1.3 in ZnO, though changes over 0.2 eV within a host all had the right sign. Ten widths in GaN were within 11% on average, but their order was unreliable.", "cross_sections": "Missed badly. 30 of 44 got a value. The 16 that release under three times their relaxation energy were off by a median factor of 10, and by up to 10⁵. The other 14 were off by a median factor of about 6,000, and by up to 10¹⁰ or more, nearly all too low, as were all 7 at attractive centres.", "barriers": "Missed. The cross-sections' own had a value for only 11, which missed by 0.02 eV on average, or as much as their size. Of the 16 classical barriers on the curves, 8 were under 0.1 eV, and the rest were 0.12 to 2.3 eV. So a high barrier or a small cross-section here doesn't show that the real capture is slow."}, "known_error": "A random sample, of 69 levels of 25 defects, was repeated in HSE06 in a cell about twice as large, at one k-point. In gaps over 2 eV the levels moved by 0.3% of the gap on average, the relaxation energies by 1.5% of their mean and the barriers by 5% of theirs. In narrower gaps those were 1.3%, 7% and 27%, the last mostly in a few cases. Cross-sections typically moved under twofold, but at worst by over 10⁵ (in Ge). By the later, fuller set of those repeats, about one in nine distances between the minima, and one in seven Huang–Rhys factors, moved by 10% or more. Searching 26 crossings in all coordinates changed their barriers by about 20% of their mean, and lowered 5 by over 0.1 eV. In a small cell, VASP's HSE06 repeated 172 sums of the two relaxation energies to 0.3% of their mean in the wider gaps, and to 0.5% in the narrower. In one more it ended in another electronic state, and was 55% higher. A barrier that rests on an extended curve is rough. Searching 61 defects again, with three times the random moves, found a lower state at 7 of their 183 stable charges (4%).", "definitions": "Q is the mass-weighted distance along the straight line from the higher charge's minimum (x = 0) to the lower's (x = 1). A charge's relaxation energy is its energy at the other's structure above its own minimum. Its phonon energy is from the cell's curvature along Q about that minimum, and its Huang–Rhys factor counts the phonons in its relaxation. A barrier on the curves is the least classical energy at which the two states meet, with the carrier at its band's edge. Tunnelling or a crossing off the line can make a real activation energy far lower, and a repulsive centre's field adds to it. Marcus's is (released − λ)²/4λ, for the mean relaxation energy λ, where the two are within twofold. A capture is inverted if it releases more than the final charge's relaxation energy. Light's energies are vertical ones, between the level and that band's edge. They're given where they lie in the gap and both charges keep the carrier on the defect, and don't show that it glows. A width is at half height, for a Gaussian. It takes one vibration along the line for all those in the cell, and so is narrower than they would give wherever soft and stiff ones both take part. A cross-section is for direct capture by many phonons alone, into one final structure, and is the coefficient over √(3kT/m), with the density-of-states mass. It leaves out capture through excited or hydrogen-like states, other vibrations, Auger capture and light, so a real one can be far larger. The carrier is taken to be in its band, though many oxides trap holes by themselves. A host's atom between the sites, with an empty site beside it, has sometimes just swung aside by about 1 Å, with its bonds whole. A small v is a vacancy.", "notes_with_values_in_HSE06_unless_they_name_another_method": ["In this host HSE06 traps a hole with no defect, about 0.29 eV from its band's edge. So a defect binds one only by as much as its level is deeper than that."], "band_gap_eV": {"HSE06": 5.24, "DD-r²SCAN": 6.03, "HISS": 5.89, "r²SCAN": 4.23}, "level_above_valence_band_eV": {"HSE06": 4.69, "DD-r²SCAN": 5.2, "HISS": 5.35, "r²SCAN": 3.93}, "distance_between_the_minima_u½Å": {"HSE06": 3.04, "DD-r²SCAN": 2.99, "HISS": 3.02, "r²SCAN": 2.7}, "longest_move_of_an_atom_Å": {"HSE06": 0.13, "DD-r²SCAN": 0.13, "HISS": 0.13, "r²SCAN": 0.12}, "part_of_each_relaxation_energy_from_ions_beyond_the_cell_eV": 0.31, "states": [{"charge": 1, "net_spin_μB": 0, "structure_in_HSE06": "One O lies between the sites, with 4 La at 2.31 to 2.56 Å and 3 O at 2.86 to 2.89 Å. One Hf lies on a 7-fold site of La, with 6 O at 2.13 to 2.16 Å. A 4-fold site of O is empty, 1.07 Å from the O and 2.65 Å from the Hf. Those two atoms are 3.71 Å apart.", "relaxation_energy_eV": {"HSE06": 1.04, "DD-r²SCAN": 1.08, "HISS": 1.1, "r²SCAN": 0.92}, "phonon_energy_meV": {"HSE06": 26, "DD-r²SCAN": 27, "HISS": 27, "r²SCAN": 27}, "Huang_Rhys_factor": {"HSE06": 33.0, "DD-r²SCAN": 33.0, "HISS": 34.0, "r²SCAN": 28.0}}, {"charge": 0, "net_spin_μB": 1, "structure_in_HSE06": "One O lies between the sites, with 4 La at 2.31 to 2.56 Å and 3 O at 2.87 to 2.90 Å. One Hf lies on a 7-fold site of La, with 6 O at 2.10 to 2.16 Å. A 4-fold site of O is empty, 1.05 Å from the O and 2.65 Å from the Hf. Those two atoms are 3.71 Å apart.", "relaxation_is_a_rough_one_from_an_extended_curve_in": "HSE06, DD-r²SCAN, HISS and r²SCAN", "relaxation_energy_eV": {"HSE06": 0.89, "DD-r²SCAN": 0.95, "HISS": 0.93, "r²SCAN": 0.68}, "phonon_energy_meV": {"HSE06": 25, "DD-r²SCAN": 26, "HISS": 26, "r²SCAN": 25}, "Huang_Rhys_factor": {"HSE06": 28.0, "DD-r²SCAN": 29.0, "HISS": 28.0, "r²SCAN": 20.0}}], "electron_capture": {"reaction": "Hf_La(+1) + e⁻ → Hf_La(0)", "centre": "attractive", "energy_released_eV": {"HSE06": 0.55, "DD-r²SCAN": 0.83, "HISS": 0.54, "r²SCAN": 0.29}, "barrier_rests_on_an_extended_curve_in": "HSE06, DD-r²SCAN, HISS and r²SCAN", "barrier_on_the_curves_eV": {"HSE06": 0.04, "DD-r²SCAN": 0.0, "HISS": 0.05, "r²SCAN": 0.07}, "Marcus's_barrier_eV": {"HSE06": 0.04, "DD-r²SCAN": 0.01, "HISS": 0.06, "r²SCAN": 0.08}, "absorbed_light_that_frees_the_carrier_eV": {"HSE06": 1.59, "DD-r²SCAN": 1.91, "HISS": 1.64, "r²SCAN": 1.22}, "doubts_on_the_cross_section": "A value over 4.1e-14 cm² passes what s-wave scattering allows at 300 K, so it only shows that the capture is very fast.", "direct_multiphonon_cross_section_at_300_K_cm²": {"HSE06": 6.7e-14, "DD-r²SCAN": 2.3e-13, "HISS": 4.1e-14, "r²SCAN": 1.9e-14}, "its_range_among_the_hybrids_in_decades": 0.7, "in_HSE06": {"coupling_eV_per_u½Å": 0.041, "coupling_taken_at": "Hf_La(0)", "Sommerfeld_factor_at_300_K": 6.4, "coefficient_at_300_K_cm³_per_s": 7.7e-07, "cross_section_cm²": {"150 K": 9.9e-14, "450 K": 5.2e-14}, "its_activation_energy_near_300_K_eV": -0.01}}, "hole_capture": {"reaction": "Hf_La(0) + h⁺ → Hf_La(+1)", "centre": "neutral", "energy_released_eV": {"HSE06": 4.69, "DD-r²SCAN": 5.2, "HISS": 5.35, "r²SCAN": 3.93}, "barrier_on_the_curves_eV": {"HSE06": "over 2.5", "DD-r²SCAN": "over 2.5", "HISS": "over 2.5", "r²SCAN": "over 2.5"}, "Marcus's_barrier_eV": {"HSE06": "over 2.5", "DD-r²SCAN": "over 2.5", "HISS": "over 2.5", "r²SCAN": "over 2.5"}, "emitted_light_eV": {"HSE06": 3.65, "DD-r²SCAN": 4.12, "HISS": 4.25, "r²SCAN": 3.01}, "its_width_at_0_K_eV": {"HSE06": 0.46, "DD-r²SCAN": 0.47, "HISS": 0.48, "r²SCAN": 0.45}, "doubts_on_the_cross_section": "In HSE06 the capture releases over three times its relaxation energy, where one vibration gives far too little, and other routes usually take over. The coupling along the line is very weak, as it is where symmetry forbids it, so other vibrations, or a band just past the edge, may carry the capture.", "direct_multiphonon_cross_section_at_300_K_cm²": {"HSE06": "under 1e-24", "DD-r²SCAN": "under 1e-24", "HISS": "under 1e-24", "r²SCAN": "under 1e-24"}, "in_HSE06": {"coupling_eV_per_u½Å": 0.0037, "coupling_taken_at": "Hf_La(0)", "Sommerfeld_factor_at_300_K": 1.0}}, "agreement_between_methods": {"the_level_lies": {"in the gap's upper half": "HSE06, DD-r²SCAN, HISS and r²SCAN"}, "the_lower_barrier_on_the_curves_is": {"the electron's": "HSE06, DD-r²SCAN, HISS and r²SCAN"}, "the_electron's_capture_is": {"not inverted": "HSE06, DD-r²SCAN, HISS and r²SCAN"}, "the_hole's_capture_is": {"inverted": "HSE06, DD-r²SCAN, HISS and r²SCAN"}, "range_of_λ_among_the_hybrids_as_percent_of_its_mean": 5}, "atoms_in_HSE06": {"orbital_that_takes_the_carrier": "By Löwdin's projections at x = 0.5 and one k-point, which can make like atoms differ, it has 19% on La5 (mostly d), 19% on La6 (mostly d), 10% on La10 (mostly d), 10% on La3 (mostly d), 8% on La7 (mostly d) and 8% on La8 (mostly d), and 37% on the half of the atoms that is furthest from the defect.", "bonds_and_near_distances_that_change_most_Å_from_+1_to_0": ["O14–La5 2.963 → 3.145", "La6–O15 2.955 → 3.096", "La7–O13 2.773 → 2.910", "La8–O12 2.712 → 2.809", "O14–La9 2.669 → 2.581", "La3–O8 2.914 → 3.002"], "columns": "atom | place at x = 0, in Å from the defect's middle | move to x = 1, in Å | moments at x = 0 and 1, in μB | Bader charges likewise", "nearest_atoms": ["Hf1 | 0.00 0.01 2.12 | -0.02 -0.01 0.01 | 0.00 0.01 | 2.72 2.72", "O1 | 0.00 0.00 -1.59 | 0.03 0.02 0.01 | 0.00 0.00 | -1.39 -1.40", "O2 | 1.62 0.93 1.10 | -0.06 -0.04 -0.03 | 0.00 0.02 | -1.42 -1.43", "O3 | -1.62 0.93 1.10 | -0.02 -0.01 0.01 | 0.00 0.00 | -1.42 -1.42", "O4 | 0.00 -1.88 1.12 | -0.01 -0.01 0.01 | 0.00 0.00 | -1.42 -1.42", "O5 | 1.55 -0.88 3.32 | -0.02 0.00 0.00 | 0.00 0.00 | -1.45 -1.45", "O6 | -1.55 -0.88 3.32 | -0.03 -0.02 0.01 | 0.00 0.00 | -1.45 -1.46", "O7 | 0.00 1.82 3.29 | -0.01 -0.02 0.00 | 0.00 0.00 | -1.45 -1.45", "La1 | 0.00 -2.28 -1.27 | 0.01 0.02 0.00 | 0.00 0.00 | 2.14 2.14", "La2 | -2.00 1.13 -1.28 | 0.02 0.00 0.00 | 0.00 0.00 | 2.14 2.13", "La3 | 2.00 1.13 -1.28 | 0.06 0.03 0.02 | 0.00 0.11 | 2.14 2.08", "La4 | 0.00 0.10 -4.16 | 0.00 0.01 0.02 | 0.00 0.00 | 2.14 2.14", "O8 | 0.00 2.59 -2.81 | -0.05 0.00 -0.03 | 0.00 0.00 | -1.45 -1.45", "O9 | 2.30 -1.30 -2.75 | -0.02 -0.04 -0.03 | 0.00 0.00 | -1.44 -1.44", "La5 | 1.94 3.28 1.87 | 0.05 -0.06 -0.07 | 0.00 0.18 | 2.14 1.94", "La6 | 3.82 0.03 1.89 | -0.02 0.06 -0.06 | 0.00 0.17 | 2.14 1.97", "O10 | 1.98 3.35 -0.50 | -0.08 0.06 -0.07 | 0.00 0.03 | -1.40 -1.41", "O11 | 3.90 0.02 -0.46 | 0.02 -0.10 -0.07 | 0.00 0.03 | -1.39 -1.41", "La7 | 5.89 1.14 -1.14 | -0.03 0.03 0.04 | 0.00 0.09 | 2.14 2.10", "La8 | 3.95 4.52 -1.15 | 0.00 -0.04 0.04 | 0.00 0.08 | 2.14 2.10", "O12 | 2.02 5.63 -2.70 | -0.02 0.05 -0.04 | 0.00 0.00 | -1.47 -1.47", "O13 | 5.87 -1.19 -2.65 | 0.02 -0.07 -0.05 | 0.00 0.00 | -1.47 -1.47", "La9 | 2.02 7.99 4.96 | 0.00 0.00 0.02 | 0.00 0.00 | 2.14 2.13", "O14 | 1.92 5.77 3.48 | -0.01 0.09 0.04 | 0.00 0.00 | -1.47 -1.46", "O15 | 5.96 -1.19 3.51 | 0.04 -0.04 0.04 | 0.00 0.00 | -1.46 -1.46", "La10 | 5.90 3.40 1.95 | -0.07 -0.03 -0.02 | 0.00 0.10 | 2.14 2.09"]}, "curves_in_HSE06": {"columns": "x | Q in u½Å | the cell's energy in eV above its own minimum, of Hf_La(+1) | of Hf_La(0). Brackets mark a point that the curve leaves out, as one charge's electrons are changing their state there or before it, and a dash one that wasn't obtained.", "points": ["-1.87 | -5.68 | 2.602 | –", "-1.37 | -4.18 | 1.401 | –", "-0.90 | -2.74 | 0.601 | –", "-0.44 | -1.32 | 0.140 | (0.603)", "0.00 | 0.00 | 0.000 | (0.497)", "0.25 | 0.76 | 0.046 | 0.341", "0.50 | 1.52 | 0.183 | 0.163", "0.75 | 2.28 | 0.412 | 0.042", "1.00 | 3.04 | 0.732 | 0.000", "1.46 | 4.43 | 1.549 | 0.150", "1.91 | 5.81 | 2.652 | 0.606", "2.38 | 7.22 | 4.082 | 1.403", "2.87 | 8.71 | 5.895 | 2.601"]}, "host_crystal": {"primitive_cell_Å": ["3.9352 0.0000 0.0000", "-1.9676 3.4080 0.0000", "0.0000 0.0000 6.1270"], "supercell_matrix": [[2, 4, 0], [2, -2, 0], [-1, -2, -2]], "nearest_image_Å": 13.6, "means_over_directions_in_r²SCAN": {"optical_permittivity": 4.45, "static_permittivity": 26.2, "mean_longitudinal_optical_phonon_meV": 64}, "masses_of_one_band_and_valley_in_HSE06": {"electron": {"density_of_states": 1.0, "harmonic_mean": 1.0}, "hole": {"density_of_states": 2.3, "harmonic_mean": 1.9}}}, "notes_on_the_results": {"notes_with_values_in_HSE06_unless_they_name_another_method": ["The carrier lies on a few of the host's atoms, with much of it far from the defect. So this is probably the host's own polaron, held at most by the defect's charge and strain."]}, "run_times": ["HSE06 relaxation and search for lower electronic states in our DFT code, 3 runs (120 atoms): 21 to 27 s each on one H100.", "HSE06 in our DFT code: both charges' relaxations, the points of both curves, and the searches for lower electronic states (120 atoms): 171 s on one H100.", "HSE06 relaxation of the perfect supercell, and band edges in the primitive cell, in our DFT code (120 atoms): 19 s on one H200.", "HSE06 electron–phonon couplings with the band edges in our DFT code (120 atoms): 145 s on one H100.", "DD-r²SCAN in our DFT code: both charges' relaxations, the points of both curves, and the searches for lower electronic states (120 atoms): 301 s on one H100.", "DD-r²SCAN relaxation of the perfect supercell, and band edges in the primitive cell, in our DFT code (120 atoms): 19 s on one H200.", "HISS in our DFT code: both charges' relaxations, the points of both curves, and the searches for lower electronic states (120 atoms): 294 s on one H100.", "HISS relaxation of the perfect supercell, and band edges in the primitive cell, in our DFT code (120 atoms): 31 s on one H200.", "r²SCAN in our DFT code: both charges' relaxations, the points of both curves, and the searches for lower electronic states (120 atoms): 1,198 s on 32 vCPUs (AMD EPYC 9755).", "r²SCAN relaxation of the perfect supercell, and band edges in the primitive cell, in our DFT code (120 atoms): 18 s on 32 vCPUs (AMD EPYC)."]}